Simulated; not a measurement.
{"formula": "PbGe2O6", "space_group": "P-31m", "property": "band gap", "method": {"name": "HSE06, without phonons or spin–orbit coupling, but for the values that name the coupling", "program": "dft", "known_error": "In our tests on 31 oxides and halides of Zn, Cd, Ga, In, Ge, Sn or Sb, HSE06's gap was nearly always narrower than the measured one, by 0.55 eV on average."}, "notes": ["HSE06's band edges were sought on its k-mesh, at points where the ground state's bands lie at or near their edges, and where its own levels pointed to a narrower gap. So a place that symmetry doesn't fix is usually taken from those bands, and is only rough.", "The change that spin–orbit coupling makes to the gap is from HSE06 made self-consistent with it.", "Coordinates of k are in the reciprocal axes of the conventional cell."], "structure": {"cell": {"a": 4.949, "c": 4.579}, "sites": [["Pb", "1a", 0, 0, 0], ["Ge", "2d", "1/3", "2/3", 0.5], ["O", "6k", 0.3644, 0, 0.2757]], "relaxed_in": "r²SCAN", "starting_structure": "a calculated one, made by putting other elements into a structure from the Materials Project or the Crystallography Open Database and relaxing it with the learned potential PET-OMat"}, "values": {"band_gap_eV": 1.65, "gap_type": "indirect", "valence_top_at": "near k = (0.2, 0, 0)", "conduction_bottom_at": "Γ", "least_direct_gap_eV": 1.74, "least_direct_gap_at": "Γ", "band_gap_with_spin_orbit_eV": 1.68, "least_direct_gap_with_spin_orbit_eV": 1.77}, "ground_state": {"method": "r²SCAN", "program": "dft", "energy_above_hull_meV_per_atom": 5, "band_gap_eV": 0.6, "band_gap_with_spin_orbit_eV": 0.63, "magnetic_order": "none"}, "notes_on_the_results": {"notes": ["At their nearest, the two edges' k-points lie 0.29 Å⁻¹ apart.", "The coupling changes the ground state's gap by at most a third, and on average narrows its direct gaps by under a third of the least one, so the bands are taken not to be inverted by it."]}, "run_times": {"this_property": ["HSE06 single point with band energies (9 atoms, 150 k-points, bands at 3 k-points): 20 s on 16 vCPUs (Intel Xeon).", "HSE06+SOC single point with band energies (9 atoms, 150 k-points, bands at 1 k-point): 62 s on 16 vCPUs (AMD EPYC).", "Together these used 22 vCPU-minutes."]}}